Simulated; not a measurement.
{"formula": "Pd2Cm2O7", "space_group": "Fd-3m", "property": "relaxed structure and formation energy", "method": {"name": "r²SCAN", "program": "dft", "known_error": "On compounds of Pa to Cm in our tests, with or without rVV10, it missed over 50 measured formation enthalpies by 0.07 to 0.08 eV per atom and 147 volumes by 2.2% on average."}, "notes": ["DFT took every step of the relaxation. No distortion of lower symmetry was looked for, except any that an order of spins or orbitals brings, so the crystal may be unstable against one.", "The values with spin–orbit coupling rest on a further run, with no atom moved and the spins started along c. All the others leave it out. With Pa to Cm we haven't tested the coupling's effect on the formation energy against measurement, and it can differ much between functionals and between programs.", "The hull is built from a list of measured and predicted phases of these elements, in the same method. Most of those were relaxed by a learned potential and then loosely by DFT, which in a few left the potential's cell as it was.", "In our tests the cohesive energies of 22 transition metals missed by 0.4 eV per atom on average, and a compound carries its elements' errors in proportion.", "In our tests the cohesive energies of Th to Cm missed by up to 1 eV per atom.", "The density takes Cm's mass number as 247.", "A label such as O1 counts that element's sites, in the structure's order.", "Our list of phases has no other structure of this formula, so none was compared.", "Nearly all the compounds of Cm from which the hull is built are copies of like elements' compounds, so a missing competing phase is likelier than usual.", "Curium has no stable isotope, so this crystal is radioactive.", "Its two gaps alone don't show whether spin–orbit coupling has inverted the bands.", "With spin–orbit coupling a gap in r²SCAN is usually too narrow, unless the bands are inverted, so it needn't be nearer the real one than the gap without.", "r²SCAN can choose the wrong magnetic order, or give one to a crystal that really has none."], "caution": "Some of these results are doubtful; see the notes after them.", "structure": {"origin_choice": 2, "cell": {"a": 10.34}, "sites": [["Pd", "16c", 0, 0, 0], ["Cm", "16d", 0.5, 0.5, 0.5], ["O", "8b", 0.375, 0.375, 0.375], ["O", "48f", 0.3348, 0.125, 0.125]], "relaxed_in": "r²SCAN", "before_relaxation": {"source": "a guess, made by putting other elements into another crystal's structure, with its cell estimated from like compounds, by learned potentials and a fit to DFT's volumes", "space_group": "Fd-3m", "origin_choice": 2, "cell": {"a": 10.376}, "sites": [["Pd", "16c", 0, 0, 0], ["Cm", "16d", 0.5, 0.5, 0.5], ["O", "8b", 0.375, 0.375, 0.375], ["O", "48f", 0.3339, 0.125, 0.125]]}}, "values": {"formation_energy_eV_per_atom": -1.964, "energy_above_hull_meV_per_atom": 0, "cohesive_energy_eV_per_atom": 5.21, "band_gap_eV": 0.41, "gap_is_direct": false, "least_direct_gap_eV": 0.49, "density_g_per_cm3": 9.84, "volume_Å3_per_atom": 12.56, "magnetic_order": "antiferromagnetic", "kind_of_order_is_decided_in_this_method": true, "net_moment_μB_per_formula_unit": 0.0, "formation_energy_with_spin_orbit_eV_per_atom": -1.96, "band_gap_with_spin_orbit_eV": 0.09, "dimensions_of_bonding": 3, "is_polar": false, "nearest_neighbours_Å": {"Pd–O": 2.03, "Cm–O": 2.24}, "neighbours": {"Pd": "6 O at 2.03 Å [PdO₆ octahedron, angles 82 to 98°]", "Cm": "8 O (2 at 2.24 and 6 at 2.50 Å)", "O1": "4 Cm at 2.24 Å", "O2": "2 Pd at 2.03 Å (129° apart) and 2 Cm at 2.50 Å"}, "shortest_distances_of_other_pairs_Å": {"Pd–Pd": 3.66, "Pd–Cm": 3.66, "Cm–Cm": 3.66}}, "notes_on_the_results": {"notes": ["Through its 6 O, Pd shares edges with 6 Cm, and corners with 6 Pd (Pd–O–Pd 129°). Through its 8 O, Cm shares edges with 6 Pd and 6 Cm.", "The formation energy is relative to fcc Pd (ferromagnetic in r²SCAN, unlike the real metal; the moments lower that metal by about 10 meV per Pd atom), antiferromagnetic distorted double hcp Cm and O₂ molecules.", "The relaxed crystal is itself among the listed phases, one built by analogy with a form of Nd₂Pt₂O₇.", "The band gap is indirect, from X to Γ. The least direct gap lies at Γ.", "In r²SCAN, a gap as narrow as this crystal's is often half the real one, or less.", "The lowest mixture of other formulas isn't listed, since one of its compounds is held out so that predictions can be checked on it. It counts in the hull as any other does."]}, "run_times": {"relaxation_and_ground_state": ["r²SCAN single point, 6 runs (22 atoms, spin-polarised): from 22 s to 53 s (both of those: 4×4×4 k-mesh, light settings) on 4 vCPUs (Intel Xeon), summing to 3.7 min.", "r²SCAN single point, 5 runs (spin-polarised): from 22 s (22 atoms, 5×5×5 k-mesh) to 52 s (44 atoms, 32 k-points, light settings) on 16 vCPUs, summing to 3.3 min.", "r²SCAN relaxation (22 atoms, 5×5×5 k-mesh, spin-polarised, 5 steps): 64 s on 16 vCPUs (Intel Xeon).", "r²SCAN single point with band energies, 3 runs (22 atoms, spin-polarised): from 32 s (5×5×5 k-mesh, bands at 10 k-points) to 54 s (5×5×5 k-mesh, bands at 99 k-points) on 16 vCPUs (Intel Xeon), summing to 2.0 min.", "r²SCAN+SOC single point with band energies, 2 runs (22 atoms, 4×4×4 k-mesh): 3.9 min (bands at 10 k-points) and 9.8 min (with a search for the band edges over many further k-points) on 16 vCPUs (Intel Xeon).", "Together these used 5.6 vCPU-hours."]}}